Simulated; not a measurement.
{"formula": "BaBiO3", "space_group": "Pm-3m", "property": "surface energy and work function", "of": {"face": "(1 1 0)", "termination": "half a plane of O, with BaBiO at 1.54 Å beneath it as cut"}, "method": {"name": "r²SCAN on a slab", "program": "dft", "known_error": "In our r²SCAN tests, work functions were 0.2 eV too low on average and up to 0.7 (37 faces of 16 crystals), and five elements' mean surface energies within 21% of measurement; compounds' are untested."}, "notes": ["The surface stress is rough: in our test on one face of a metal, it went from 0.8 to 1.9 N/m with the mesh and the thickness.", "The cut leaves half of one plane on each side, and a face that ends in a whole plane can have very different values.", "The cut breaks 22.2 Ba–O (3.09 Å) and 7.4 Bi–O (2.18 Å) bonds per nm², for the two new faces together.", "The slab is bare and stoichiometric. A learned potential (PET-OMat) chose its cut and starting positions, from which r²SCAN relaxed it, with its middle held. A reconstruction may have been missed, and no other thickness was tried.", "The values leave out spin–orbit coupling."], "caution": "Some of these results are doubtful; see the notes after them.", "values": {"surface_energy_J_per_m2": 0.51, "work_function_eV": 4.57, "tensile_surface_stress_averaged_over_directions_N_per_m": 1.4, "outer_atoms_move_out_from_slab_middle_A": {"O": -0.71}}, "structure": {"cell": {"a": 4.369}, "sites": [["Ba", "1a", 0, 0, 0], ["Bi", "1b", 0.5, 0.5, 0.5], ["O", "3c", 0, 0.5, 0.5]], "relaxed_in": "r²SCAN", "starting_structure": "a calculated one from the Materials Project", "slab": {"atoms": 25, "thickness_A": 15.4, "surface_cell": {"a": 4.37, "b": 6.18, "gamma": 90.0}}}, "ground_state": {"method": "r²SCAN", "program": "dft", "energy_above_hull_meV_per_atom": 27, "magnetic_order": "none"}, "notes_on_the_results": {"notes": ["Relaxing moves O atoms by up to 1.2 Å, so the values are of a face that has rearranged, and may no longer end as it was cut.", "Relaxed in a learned potential, the crystal itself gains a little by distorting, which may have lowered this surface energy by up to 0.03 J/m².", "The remaining notes are on the crystal's structure and ground state.", "The crystal lies 27 meV per atom above another structure of this formula, a measured one (COD 2100570) in space group C2/m.", "By the formula's charges, its Bi has a partly filled s shell, so in the real crystal those ions may split into two valences and open a gap. In our tests BaBiO₃, SrBiO₃ and BiO₂ were metals with one Bi site, but had gaps in lower forms with two."]}, "run_times": {"this_property": ["The learned potential PET-OMat, first guess at the structure, which DFT may not use (5 atoms): 8 s on 4 vCPUs (AMD EPYC).", "The learned potential PET-OMat, screening and relaxations of candidate slabs, 3 runs (at most 112 atoms): from 52 s (1 face) to 3.9 min (7 faces) on 16 vCPUs, summing to 6.0 min.", "r²SCAN relaxation in a fixed cell (25 atoms, 54 k-points, cell with vacuum, 6 steps): 4.0 min on 4 vCPUs (Intel Xeon Platinum 8488C).", "r²SCAN relaxation in a fixed cell, 5 runs (cell with vacuum): from 19 s (20 atoms, 81 k-points, 5 steps) to 2.7 min (60 atoms, 20 k-points, 6 steps) on 16 vCPUs (AMD EPYC), summing to 8.7 min.", "r²SCAN single point, 7 runs: from 17 s (20 atoms, 169 k-points, cell with vacuum) to 1.9 min (60 atoms, 42 k-points, cell with vacuum) on 16 vCPUs (AMD EPYC), summing to 8.1 min.", "r²SCAN single point, 4 runs: from 16 s (5 atoms, 2,535 k-points) to 40 s (5 atoms, 2,457 k-points) on 4 vCPUs, summing to 2.2 min.", "Together these used 6.5 vCPU-hours.", "These runs were for 6 cuts of its faces together."]}}